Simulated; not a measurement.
{"formula": "Mg6AlSn", "space_group": "P4/mmm", "property": "optical response and colour of a metal", "method": {"name": "r²SCAN", "program": "dft", "known_error": "In our tests on 21 metals, its reflectance near 633 nm missed the measured one by 4 percentage points in the median, but by 19 to 28 in copper, TiN and AuAl₂, and in an earlier test by 38 in VN."}, "notes": ["The spectrum is that of independent particles, without local fields or spin–orbit coupling. The free electrons' damping isn't calculated, but taken as 0.1 eV. The transitions between bands are smeared by 0.1 eV, and their lifetimes, which would smooth peaks and dips, are left out.", "A reflectance is a flat surface's at normal incidence, and the colour is that of its mirror reflection in daylight. They and ε are means over polarisations. The film is free-standing and has that mean ε, and the sunlight is AM1.5G. The sphere is far smaller than the wavelength, and a value for a range is a mean over photon energy. The dip is the lowest clear local minimum from 390 to 750 nm, and its place is only rough.", "The lowest plasmon is taken as the first energy at which ε₁ rises through zero with an ε₂ under 2, or under 5 if that zero is sharp. The strongest peak of energy loss can lie far higher. Over 8 eV ε₁ often grazes zero, so the plasmon can be many eV wide, and another zero could have counted. Its energy hasn't been tested against measurement."], "caution": "The crystal's structure or ground state is in some doubt; see the notes after the results.", "structure": {"cell": {"a": 4.409, "c": 8.838}, "sites": [["Mg", "1a", 0, 0, 0], ["Mg", "1b", 0, 0, 0.5], ["Mg", "4i", 0, 0.5, 0.2417], ["Al", "1c", 0.5, 0.5, 0], ["Sn", "1d", 0.5, 0.5, 0.5]], "relaxed_in": "r²SCAN", "starting_structure": "a calculated one from the Alexandria database"}, "values": {"unscreened_plasma_energy_of_free_electrons_eV": 7.05, "least_unscreened_plasma_energy_over_polarisations_eV": 6.89, "polarisation_of_plasmon_and_onset": "none, as they are those of the mean ε", "lowest_plasmon_eV": 12.29, "interband_onset_eV": null, "reflectance_percent": {"450 nm": 80, "550 nm": 77, "633 nm": 76, "650 nm": 75}, "permittivity_at_633_nm": {"ε1": -24, "ε2": 31}, "dip_in_reflectance": {"wavelength_nm": 720, "reflectance_percent": 74}, "interband_ε2": {"0.5 eV": 49, "0.75 eV": 21, "1 eV": 51, "1.25 eV": 43, "1.5 eV": 38, "2 eV": 28, "3 eV": 8.8, "5 eV": 1.4}, "plasmonic_quality_−ε1/ε2_at_633_nm": 0.78, "colour_CIELAB": {"L*": 91, "a*": 0, "b*": -2, "C*": 2}, "sunlight_absorbed_by_an_opaque_piece_percent": 22, "daylight_through_a_10_nm_film_percent": 13, "width_of_hyperbolic_range_eV": 0.0, "absorption_of_a_small_sphere_in_water_um2_per_um3": {"400 to 700 nm": 7.5, "700 to 1350 nm": 2.8}, "mean_interband_ε2_from_800_to_2500_nm": 38}, "ground_state": {"method": "r²SCAN", "program": "dft", "energy_above_hull_meV_per_atom": 37, "magnetic_order": "none"}, "notes_on_the_results": {"notes": ["The free electrons' plasma energy is 7.05 eV (7.1 across c and 6.9 along c). With the transitions between bands, the lowest plasmon lies at 12.29 eV, where the mean ε₁ rises through zero and ε₂, with the free electrons' part, is 0.08.", "Up to 8 eV, the mean ε₂ of the transitions between bands has a local peak of 54 at 1.1 eV. It is already over 1 at 0.3 eV, the lowest energy that is looked at, so no onset is given. A clear window, in which it stays under 1 just above the plasmon, is looked for only where the plasmon lies under 5 eV.", "At 633 nm, depending on the polarisation, it reflects 74% across c and 79% along c, a contrast of 5 points.", "The absorption of a small sphere of it in water has no strong, clear peak between 0.5 and 5 eV, but rises to 116 μm² per μm³ by 5 eV. The sphere's plasmon needs ε₁ near −3.5 and a small ε₂.", "The remaining notes are on the crystal's structure and ground state.", "Learned potentials relaxed some other structures of this formula and put them higher, and DFT didn't calculate them, so one may still be lower."]}, "run_times": {"this_property": ["r²SCAN single point with independent-particle optics (8 atoms, 384 k-points, 192-point k-mesh for the optics, 92 bands, k·p interpolation between the k-points): 70 s on 4 vCPUs (AMD EPYC)."]}}